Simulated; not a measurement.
{"formula": "Co2NbGa", "space_group": "Fm-3m", "property": "surface energy and work function", "of": {"face": "(1 0 0)", "terminations": ["2 Co, with NbGa at 1.48 Å beneath it as cut", "NbGa, with 2 Co at 1.48 Å beneath it as cut"]}, "method": {"name": "r²SCAN on a slab", "program": "dft", "known_error": "In our r²SCAN tests on four faces of Fe and Ni, work functions were 0.25 to 1.0 eV too low, and Fe's mean surface energy matched measurement; other magnets' are untested."}, "notes": ["The slab was started in the crystal's magnetic order, and no other was tried at the face.", "The surface stress is rough: in our test on one face of a metal, it went from 0.8 to 1.9 N/m with the mesh and the thickness.", "The moments are sizes, for each element's outermost atoms, however deep those lie. Each is within a sphere whose radius is about 0.4 of its atom's shortest bond, so a change in that bond at the face changes the value by that alone.", "The cut breaks 22.8 Co–Ga (2.56 Å), 22.8 Co–Nb (2.56 Å), 11.4 Co–Co (2.96 Å) and 11.4 Nb–Ga (2.96 Å) bonds per nm², for the two new faces together.", "The slab's two sides differ, so its energy and stress are their means, and any pair of numbers is in the order of the terminations.", "The slab is bare and stoichiometric. A learned potential (PET-OMat) chose its cut and starting positions, from which r²SCAN relaxed it, with its middle held. A reconstruction may have been missed, and no other thickness was tried.", "The remaining notes are on the crystal's structure and ground state.", "r²SCAN can give a metal moments that are too large, or that the real one lacks, and can choose the wrong order."], "values": {"mean_surface_energy_J_per_m2": 2.81, "work_function_eV": [4.27, 4.09], "mean_tensile_surface_stress_averaged_over_directions_N_per_m": 3.6, "outer_atoms_move_out_from_slab_middle_A": [{"Co": -0.12}, {"Nb": -0.03, "Ga": 0.06}], "moment_within_spheres_of_topmost_atoms_μB": [{"Co": 1.17}, {"Co": 1.36}], "their_moment_within_spheres_in_the_crystal_μB": [{"Co": 1.18}, {"Co": 1.18}]}, "structure": {"cell": {"a": 5.924}, "sites": [["Co", "8c", 0.25, 0.25, 0.25], ["Nb", "4a", 0, 0, 0], ["Ga", "4b", 0.5, 0.5, 0.5]], "relaxed_in": "r²SCAN", "starting_structure": "a measured one from the Crystallography Open Database", "slab": {"atoms": 16, "thickness_A": 11.8, "surface_cell": {"a": 4.19, "b": 4.19, "gamma": 90.0}}}, "ground_state": {"method": "r²SCAN", "program": "dft", "energy_above_hull_meV_per_atom": 0, "magnetic_order": "ferromagnetic"}, "notes_on_the_results": {"notes": ["Another cut of this face gives 2.89 J/m²."]}, "run_times": {"this_property": ["The learned potential PET-OMat, first guess at the structure, which DFT may not use (4 atoms): 7 s on 4 vCPUs (Intel Xeon).", "The learned potential PET-OMat, screening and relaxations of candidate slabs, 3 runs (at most 96 atoms): from 16 s (1 face) to 65 s (7 faces) on 16 vCPUs, summing to 98 s.", "r²SCAN relaxation in a fixed cell, 5 runs (spin-polarised, cell with vacuum): from 25 s (12 atoms, 81 k-points, 5 steps) to 98 s (32 atoms, 49 k-points, 5 steps) on 16 vCPUs (AMD EPYC), summing to 4.6 min.", "r²SCAN single point, 7 runs (spin-polarised): from 21 s (12 atoms, 169 k-points, cell with vacuum) to 2.1 min (32 atoms, 100 k-points, cell with vacuum) on 16 vCPUs (AMD EPYC), summing to 6.5 min.", "r²SCAN single point, 3 runs (4 atoms, spin-polarised): from 50 s (3,211 k-points) to 1.7 min (4,030 k-points) on 4 vCPUs (AMD EPYC), summing to 3.5 min.", "Together these used 3.6 vCPU-hours.", "These runs were for 5 cuts of its faces together."]}}